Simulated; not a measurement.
{"formula": "TeO2", "space_group": "P4_12_12", "property": "the band gap in LAK, TASK, mTASK or HLE17, semilocal stand-ins for a hybrid", "method": {"name": "a meta-GGA made for gaps, starting from the crystal as relaxed in r²SCAN", "program": "VASP 6.6.1", "settings": {"functional": "LAK"}, "run_in": "LAK", "in_general": "Each meta-GGA is self-consistent on the ground state's structure and magnetic order, without spin–orbit coupling. In our tests against measured gaps, mean errors for s–p semiconductors and wide-gap insulators were: TASK +0.1 and −0.5 eV, mTASK +0.4 and +0.5, LAK −0.2 and −2.4, HLE17 −0.3 and −1.7, and r²SCAN −0.6 and −2.5. All were low for oxides with empty d shells, and TASK averaged −0.7 in oxides and fluorides. VASP gives the levels, and our own scripts find the band edges. Any check in GPAW calls Libxc through a wrapper of our own for LAK and HLE17, and makes some of its PAW files afresh."}, "values": {"band_gap_in_LAK_in_eV": 3.62, "excess_of_the_least_direct_gap_over_the_band_gap_in_LAK_in_eV": 0.07}, "structure": {"cell": {"a": 4.845, "c": 7.7}, "sites": [["Te", "4a", 0.0299, 0.0299, 0], ["O", "8b", 0.1392, 0.2618, 0.1841]], "relaxed_in": "r²SCAN", "starting_structure": "a measured one from the Crystallography Open Database"}, "notes_on_the_results": {"notes": ["Band gap in LAK, by VASP, on the structure that r²SCAN gave: 3.62 eV, indirect, from a point near k = (0.33, 0, 0) to a point near k = (0.25, 0.25, 0). The least direct gap is 3.69 eV, at a point near k = (0.24, 0.24, 0). Here k is in the reciprocal axes of the conventional cell.", "Band gap in r²SCAN itself, by our DFT code in the ground state: 3.43 eV, indirect, from a point near k = (0.33, 0, 0) to a point near k = (0.24, 0.24, 0)."]}, "run_times": {"this_calculation": ["VASP, LAK ground state and band-edge search (12 atoms, 75 k-points): 3.1 min on 16 vCPUs (AMD EPYC)."]}}